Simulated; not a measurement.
{"formula": "BaLa2Se4", "space_group": "I-42d", "property": "electric field gradients and quadrupole couplings", "method": {"name": "r²SCAN+rVV10", "program": "dft", "known_error": "In our tests on 74 crystals, 83 quadrupole couplings of various elements lay typically 10% from the measured ones, and within 25% four times in five, though small ones can be far off."}, "notes": ["The gradients are for atoms at rest. Vzz is the tensor's principal value of largest size. A coupling is the size of eQVzz/h, for the isotope's tabulated quadrupole moment Q (Stone, IAEA, INDC(NDS)-0833, 2021).", "The remaining notes are on the crystal's structure and ground state.", "The gap in r²SCAN+rVV10 is typically 20 to 30% too narrow, by our tests."], "caution": "Some of these results are doubtful; see the notes after them.", "structure": {"cell": {"a": 9.277, "c": 9.211}, "sites": [["Ba", "4a", 0, 0, 0], ["La", "8d", 0.373, 0.25, 0.125], ["Se", "16e", 0.0775, 0.1694, 0.3107]], "relaxed_in": "r²SCAN+rVV10", "starting_structure": "a calculated one from the Materials Project"}, "values": {"sites": {"Ba": {"Vzz_1e21_V_per_m2": 2.09, "asymmetry": 0.0, "isotope": "137Ba", "quadrupole_coupling_size_MHz": 11.9, "highest_NQR_line_MHz": 5.96}, "La": {"Vzz_1e21_V_per_m2": 6.33, "asymmetry": 0.89, "Vzz_axis": "at right angles to c", "isotope": "139La", "quadrupole_coupling_size_MHz": 31.5, "highest_NQR_line_MHz": 6.18}, "Se": {"Vzz_1e21_V_per_m2": 3.94, "asymmetry": 0.81}}}, "ground_state": {"method": "r²SCAN+rVV10", "program": "dft", "energy_above_hull_meV_per_atom": 0, "magnetic_order": "none"}, "notes_on_the_results": {"notes": ["Where the asymmetry is near 1, Vzz's sign and axis say little."]}, "run_times": {"this_property": ["r²SCAN+rVV10 single point with electric field gradients (14 atoms, 5×5×5 k-mesh): 44 s on 4 vCPUs (AMD EPYC)."]}}